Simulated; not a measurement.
{"formula": "PdPt4S8", "space_group": "R-3m", "property": "Bader charges", "method": {"name": "r²SCAN, with Bader's analysis of the density", "program": "our DFT code", "known_error": "In our tests on over 100 crystals, our DFT code's and VASP's mean charges of an element differed by 0.01 e in the median, and by about 0.3 e at most, in perchlorates, where our DFT code's match a calculation with all the electrons."}, "notes": ["Sites are numbered by element in the order of the structure's list, and are given only where an element's atoms differ by 0.05 e or more.", "A Bader charge is not an oxidation state: in a salt it's usually smaller, and in an alloy it also counts how the atoms share the space.", "Our own script averages the atoms' charges, and gives any maximum of the density on a bond between two like atoms of a non-metal or metalloid to those atoms.", "Electrons between the atoms, as in an electride, count as an atom's unless the density has a maximum there.", "The values leave out spin–orbit coupling."], "structure": {"cell": {"a": 7.091, "c": 17.596}, "sites": [["Pd", "3a", 0, 0, 0], ["Pt", "3b", 0, 0, 0.5], ["Pt", "9d", 0.5, 0, 0.5], ["S", "6c", 0, 0, 0.2375], ["S", "18h", 0.1608, 0.8392, 0.0943]], "relaxed_in": "r²SCAN", "starting_structure": "a calculated one from the Alexandria database"}, "values": {"mean_charges_e": {"Pd": 0.36, "Pt": 0.51, "S": -0.3}, "charges_of_unlike_sites_e": {"Pt1": 0.4, "Pt2": 0.55}, "mean_basin_volumes_Å3": {"Pd": 17.2, "Pt": 16.0, "S": 21.8}}, "ground_state": {"method": "r²SCAN", "program": "our DFT code", "energy_above_hull_meV_per_atom": 89, "magnetic_order": "none"}, "run_times": {"this_property": ["Our DFT code, r²SCAN single point with Bader charges (13 atoms, 7×7×7 k-mesh): 25 s on 4 vCPUs (AMD EPYC)."]}}